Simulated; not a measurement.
{"film": "amorphous In–Ga–Zn oxide (In:Ga:Zn = 1:1:2)", "defect": "a doubly ionised oxygen vacancy", "series": "Oxygen vacancies in whole cells of amorphous In–Ga–Zn oxides, from film to film", "method": "Plane-wave PAW DFT in our DFT code, at the one k-point (¼, ¼, ¼) and at the film's own fixed lattice. r²SCAN found the structures, with the middle of a smooth cutoff at 330 eV in the searches and then at 540 eV. HSE06, DD-PBE0 and HISS are single points at those structures, at 510 eV. DD-PBE0 has 1/ε∞ = 0.28 of exact exchange, by the film's calculated ε∞, and HISS is a double range-separated hybrid. An even number of electrons was relaxed without spin, and then tested for a lower magnetic state in r²SCAN, but not in the hybrids. \"HSE06, relaxed\" has each structure converged again in HSE06. The search alone was at the k-point (½, ½, ½). A site is named by the metals about its O in the perfect film. A vacancy's site is the O's place that is left over when all O are matched to those by the least movement. The vacancy was relaxed at every O, and again with each near O halfway into it. Further starts came from a learned potential, which relaxed nine hard shakes at every O, and annealed the 16 lowest sites for 16 ps at up to 900 K. The neutral vacancy was relaxed at every O and about the lowest ionised forms, with metals drawn together, but had no anneal of its own, which may raise the level. A neutral form counts only if it keeps its electrons, though one that gives them to the conduction band may lie lower. A minimum or a hop wasn't kept if its atoms that move over 0.5 Å (16 or more, for a neutral form) form a chain across the cell, and so join their own images. A glass can relax for good when it's disturbed. So at low or limiting minima the defect was undone and the film relaxed, and any gain of over 0.05 eV was added back there, and at each minimum that is nearer to that film than to the first. That test can miss a gain, so a low site may still owe some of its depth to one. It can also find a gain that a form hadn't taken, which puts that form too high. A vacancy's O was put back in its own place and in other holes, 24 of them for the lowest sites. A minimum's chain across the cell was counted from the first film. But once the search had ended, up to two refused minima of charge +2 were tested further, if they lay over 0.05 eV under the lowest and had no chain as counted from a film that had relaxed for good. Each was kept if it stayed that low after more tests for a gain, and also after allowing for its change against plain vacancies in a cell four times as large. A gain that those tests found was also added back at any kept minimum that is nearer to its film than to every earlier one. The table's energies are r²SCAN single points at 540 eV on the search's structures. An O's lowest minimum may also be one that the search for hops came upon, and the low sites were searched hardest. The cell's lowest were relaxed again at 540 eV. A linear fit of ours, of the hybrids' energies to interatomic distances, then picked any further minima of charge +2 that a hybrid might put under the lowest, and up to three of those were converged too. One was passed over if it lay in another relaxed film, or if its own or a neighbour's undoing showed a gain in r²SCAN, or by that fit one of over half its depth in a hybrid. No value is the fit's. A formation energy has the Fermi level at the same method's conduction edge, with the atoms at rest, counts O from ½O₂ and H from ½H₂, and has Kumagai and Oba's correction for a charge's images, as the mean over the cell's converged structures at that charge. The level is the Fermi level at which the lowest forms that were found at the two charges tie, wherever they lie in the cell. It's counted from that edge, so one in the gap is negative. Lengths, charges and harmonic wavenumbers are r²SCAN's. In, Ga and Zn count as bonded to O within 2.65, 2.35 and 2.5 Å, and to H within 2.45, 2.2 and 2.25. A bond to O is broken or made if it passes that by 0.15 Å on both sides.", "film's_making": "The film is modelled by 8 cubic, periodic and stoichiometric cells of 162 atoms, with no surface and no hydrogen of their own. A learned potential cooled each from a melt, at 30 K/ps from 1,900 to 700 K, at no pressure. Most compositions were cooled more slowly, but those like this one then tend to crystallise. r²SCAN relaxed the cells to zero pressure, though a cube keeps a shear stress of about 1 GPa, and aged them: it put a vacancy (neutral, and +2) or a proton at each O, or a hydride beside each metal atom, relaxed, undid that and relaxed again, and kept any form that was over 0.04 eV lower with no O–O or metal–metal bond. A wider search can still find lower ones. A sputtered or ALD film isn't made so, and its structure may differ.", "known_errors": "In six cells of different compositions, r²SCAN's search for the ionised vacancy went on with more starts at every O, about 65% more hops and a longer anneal at 1,000 K, which lowered the lowest site in two, by 0.05 and 0.15 eV (2 and 10% of the long-range barrier). None of those cells was of lowered density. A minimum that is nearer to several relaxed films than to the first takes the greatest of their gains, which may be too much. At the search's own sites every method takes r²SCAN's gain, which the lowest has in about a third of the cells. Some of a site's depth in a hybrid may be a gain of the film's that r²SCAN lacks. The remaining tests were of defects at single sites in such films. Forms in five compositions were relaxed again in cells eight times as large, in r²SCAN at the lower cutoff and with no new search. Some bare vacancies then gave their electrons to the band, and fell by 0.4 to 1.5 eV (30% of r²SCAN's gap or more), so the small cell can hold forms that a film wouldn't. They were all three neutral ones whose filled level lay within 0.3 eV of the conduction edge, three of 13 from there to 0.7, and seven of nine at +1 within 0.6, but none of 13 deeper forms. With electrons kept at the defect, 39 levels moved by 0.05 eV (root mean square; 4% of that gap), and 81 formation energies by 0.06, but 20 others, in which more than five atoms move over 0.5 Å, by 0.18 (15%). At the same structures, 16 r²SCAN levels differed in VASP by 0.04 eV, and 40 formation energies by 0.07 (root mean squares; 3 and 5% of the gap). From each method's conduction edge, 29 levels lay on average 0.57 eV higher in r²SCAN than in the RPA with G₀W₀'s edge, and 0.40 higher in HSE06 (19 and 14% of G₀W₀'s gap). DD-PBE0's and HISS's differed from the RPA's by 2 and 5% of it (root mean squares), though their gaps are 17% wider.", "lab_check": "We found no measured thermodynamic level or formation energy of this defect in an amorphous film, so those and their trends with composition are unchecked. In crystalline ZnO, each method makes the vacancy deep, with no stable +1 charge, as is observed. Its filled level's depth there was 32% (1.0 eV) less than its absorption peak's energy in HSE06, which misses our bar of 0.8 eV, and 9 to 11% less in DD-PBE0 and HISS. With no bar set, 53 neutral vacancies' filled levels in amorphous InGaZnO₄ were compared with the mean optical depths of states in two sorts of transistor, which were put down to vacancies only by comparison with DFT. On average HSE06's were 17 and 31% too shallow, DD-PBE0's 36 and 13% too deep, and HISS's within 15%. HSE06's gap of amorphous InGaZnO₄ is 21% under measured ones, and DD-PBE0's and HISS's are 8 to 9% over.", "cell": {"name": "cell 7", "atoms": "In18 Ga18 Zn36 O90", "side_Å": 12.91, "film's_density_g/cm³": 5.67, "defects_per_cm³": "5e+20"}, "table_in_r²SCAN": {"columns": "the O that was taken out and its metals; after a plain relaxation, the O whose place is vacant, the furthest move of an atom in Å and the energy; and the energy of the lowest minimum that was found with the first O's place vacant. Energies are in eV, over the table's lowest.", "rows": ["72 In2Zn2 72 1.4 0.74 0.10", "73 InGaZn 152 1.6 1.30 2.88", "74 Ga2 74 0.8 2.56 2.56", "75 In2Zn2 75 1.0 0.86 0.32", "76 InGaZn 76 1.1 2.01 1.88", "77 InGaZn 77 1.2 3.51 3.51", "78 GaZn3 78 0.8 1.48 0.95", "79 In2Zn 79 0.5 2.07 1.51", "80 InGaZn 80 1.0 2.22 1.44", "81 In3 81 0.3 1.56 1.56", "82 In2GaZn 82 1.0 1.71 1.71", "83 Ga2Zn 83 0.9 1.77 1.77", "84 InGa2 84 0.9 3.66 3.66", "85 InZn3 85 1.5 1.31 1.20", "86 InGaZn 86 1.4 2.43 2.43", "87 InGaZn 87 1.5 2.05 2.05", "88 GaZn3 88 0.9 2.53 1.32", "89 In2Ga 89 1.2 1.77 0.92", "90 Ga2Zn 90 1.1 2.25 0.68", "91 In2Ga 91 0.5 3.26 3.26", "92 In2Zn2 92 1.0 1.06 0.62", "93 Ga2Zn2 93 0.6 1.96 1.93", "94 In2Zn2 94 1.1 1.99 1.51", "95 InGa2 95 0.6 3.49 3.49", "96 InGaZn2 96 0.6 2.83 2.47", "97 InGaZn 97 0.7 3.11 2.11", "98 InGaZn 147 2.2 0.97 2.19", "99 In2GaZn 99 1.3 2.00 1.75", "100 In3 100 1.2 1.90 1.44", "101 InGaZn2 101 1.4 1.75 1.75", "102 GaZn2 102 0.8 2.41 2.41", "103 InZn3 136 2.3 1.39 0.92", "104 GaZn3 104 1.1 2.09 2.09", "105 In3Ga 105 1.0 1.40 1.40", "106 InGaZn 106 0.8 2.28 2.04", "107 Ga2Zn 141 2.2 2.32 1.08", "108 GaZn3 108 1.0 3.33 3.33", "109 InZn3 109 0.6 0.91 0.00", "110 In2GaZn 110 0.9 2.51 2.50", "111 InGaZn2 111 0.8 1.59 0.69", "112 InZn2 109 3.0 0.56 1.50", "113 GaZn3 113 1.8 2.60 2.60", "114 InGaZn 114 0.9 2.39 1.85", "115 InGaZn2 115 0.7 2.42 2.42", "116 In2Zn2 116 1.1 1.70 1.70", "117 InZn3 117 0.8 1.78 1.65", "118 InZn3 118 2.4 0.48 0.18", "119 InGaZn2 119 1.0 2.91 2.91", "120 InGaZn2 120 0.8 0.75 0.57", "121 GaZn2 121 1.1 1.62 1.48", "122 In2Ga 122 1.0 2.72 2.06", "123 In2Zn2 123 0.9 1.78 0.98", "124 InGaZn 124 1.1 1.61 1.61", "125 InZn2 125 1.1 0.87 0.43", "126 GaZn2 126 1.1 1.28 1.28", "127 Zn4 127 1.3 0.28 0.21", "128 GaZn2 128 0.7 2.42 2.22", "129 In3Ga 129 1.1 1.94 1.94", "130 Zn4 130 1.0 1.21 1.21", "131 InZn3 131 1.1 1.91 1.50", "132 In2GaZn 132 0.4 0.98 0.79", "133 Ga2Zn 133 1.3 1.22 1.07", "134 InGa2 120 2.6 0.75 none", "135 GaZn2 135 1.0 2.40 1.82", "136 InGaZn 136 1.3 1.79 0.68", "137 InZn3 137 0.9 1.25 1.25", "138 Zn3 138 1.1 1.05 1.05", "139 GaZn3 139 0.9 1.97 1.97", "140 InZn3 140 0.7 2.04 2.04", "141 GaZn2 141 0.7 2.32 1.70", "142 In3Zn 72 1.6 0.74 0.24", "143 GaZn3 143 0.6 1.88 1.76", "144 In2Zn 144 0.6 1.82 1.82", "145 GaZn2 145 1.9 2.46 2.46", "146 InGaZn 146 1.3 1.65 1.65", "147 In4 147 0.8 0.97 0.43", "148 GaZn3 148 0.8 2.14 0.84", "149 InZn3 149 1.0 1.25 1.21", "150 InGa2Zn 150 0.7 2.15 1.44", "151 In3Zn 151 0.8 1.14 0.91", "152 Ga2Zn 152 1.4 1.25 1.14", "153 In2Ga2 153 1.1 2.36 2.36", "154 InGaZn 154 1.4 1.58 1.52", "155 In2GaZn 155 0.8 1.53 1.53", "156 In2Zn2 156 0.5 2.23 2.23", "157 In2Zn2 157 1.2 1.96 1.67", "158 InGaZn2 158 1.0 2.17 1.95", "159 In2Ga 159 0.6 2.35 2.21", "160 In2Zn2 160 1.3 0.64 0.56", "161 Ga2Zn2 161 1.2 1.93 1.80"], "after_a_plain_relaxation": {"mean_eV": 1.84, "standard_deviation_eV": 0.72, "mean_by_metals_eV": {"InZn3": "1.37 at 9 sites", "In2Zn2": "1.44 at 9 sites", "In2GaZn": "1.75 at 5 sites", "Ga2Zn": "1.76 at 5 sites", "InGaZn2": "2.06 at 7 sites", "InGaZn": "2.06 at 14 sites", "GaZn2": "2.13 at 7 sites", "GaZn3": "2.25 at 8 sites", "In2Ga": "2.52 at 4 sites", "InGa2": "2.63 at 3 sites"}}}, "cell's_gap_eV": {"r²SCAN": 1.4, "HSE06": 2.58, "DD-PBE0": 3.57, "HISS": 3.47, "HSE06, relaxed": 2.64}, "lowest_at_charge_+2": [{"site": "O 109 (InZn3)", "its_metals_in_the_perfect_film_(and_how_many_O_each_has)": "Zn at 1.88 Å (4 O), Zn at 1.98 Å (4 O), Zn at 2.01 Å (4 O), In at 2.27 Å (5 O)", "film's_change": {"furthest_move": "Zn by 2.35 Å", "move_over_0.5_Å": "4 Zn and 7 O", "bonds_broken": "3 In–O and 7 Zn–O", "bonds_made": "2 In–O and 8 Zn–O"}, "formation_energy_eV": {"r²SCAN": 2.24, "HSE06": 2.42, "DD-PBE0": 3.29, "HISS": 3.41, "HSE06, relaxed": 2.46}}, {"site": "O 72 (In2Zn2)", "its_metals_in_the_perfect_film_(and_how_many_O_each_has)": "Zn at 1.97 Å (5 O), In at 2.06 Å (5 O), Zn at 2.09 Å (4 O), In at 2.16 Å (5 O)", "film's_change": {"furthest_move": "O by 1.66 Å", "move_over_0.5_Å": "7 O, 6 Zn and 2 In", "bonds_broken": "5 In–O and 4 Zn–O", "bonds_made": "5 In–O, 1 Ga–O and 5 Zn–O"}, "atoms_within_3.5_Å_xyz": "O -1.37 0.36 -0.22; In 0.42 1.69 0.36; O 0.29 -2.22 -0.07; O 2.26 0.63 0.05; In -1.40 -1.51 -1.19; Zn 2.04 -1.30 -0.02; Zn -1.94 0.14 1.71; O -0.76 1.70 2.12; O -1.10 -1.41 2.40; Ga 0.31 -2.41 1.83; O 1.54 0.49 -2.87; O 0.26 3.25 -0.99; O -0.12 -2.02 -2.80", "formation_energy_eV": {"r²SCAN": 2.34}, "notes": ["Here or in a minimum beside it the film itself has relaxed for good, for which 0.47 eV, from the search, was added to every method's energy."]}], "lowest_at_charge_0,_from_210_starts": [{"site": "O 100 (In3)", "trapped_electrons": {"of_the_highest_filled_level": "In with 3 O has 25% (and gains 0.75 e), In with 5 O has 11% (and gains 0.33 e)", "closest_of_those_metals": "In–In at 2.84 Å, against 3.32 in the perfect film"}, "film's_change": {"furthest_move": "In by 0.79 Å", "move_over_0.5_Å": "1 In and 1 Zn", "bonds_made": "1 In–O and 2 Zn–O"}, "atoms_within_3.5_Å_xyz": "In -0.94 -1.38 0.30; In 0.46 -0.30 -1.92; O -0.38 1.95 -1.88; O 2.28 1.03 -1.46; In -1.17 2.67 -0.11; O -1.23 2.15 1.97; O -0.21 -3.13 -0.69; O -2.98 1.32 -0.29; O -1.48 -0.42 -2.93; O -1.42 -2.03 2.23; O 1.87 -2.24 1.72; Zn -2.92 -0.19 -1.75", "formation_energy_eV": {"r²SCAN": 2.75, "HSE06": 2.62, "DD-PBE0": 2.68, "HISS": 3.1, "HSE06, relaxed": 2.61}}, {"site": "O 138 (Zn3)", "trapped_electrons": {"of_the_highest_filled_level": "Zn with 2 O has 16% (and gains 0.50 e), Zn with 3 O has 15% (and gains 0.45 e), Zn with 3 O has 10% (and gains 0.24 e)", "closest_of_those_metals": "Zn–Zn at 2.49 Å, against 3.45 in the perfect film"}, "film's_change": {"furthest_move": "Zn by 0.73 Å", "move_over_0.5_Å": "1 Zn"}, "atoms_within_3.5_Å_xyz": "Zn 0.56 1.03 0.13; Zn -0.19 -0.93 -1.20; Zn 0.75 -1.26 1.14; O 0.05 1.55 1.99; O -0.98 -1.36 2.22; O 1.98 1.96 -0.80; O -1.51 -2.55 -0.37; O -1.91 -0.75 -2.33; Zn -2.52 -1.61 1.05; Zn -1.19 0.48 2.96; O -3.18 0.20 0.66; O 0.85 -1.90 -2.52; O 1.44 -2.94 0.45; O -1.77 2.23 -1.71; In -3.01 0.67 -1.31; O 3.38 -0.49 -0.25; O 1.98 -1.04 2.68", "formation_energy_eV": {"r²SCAN": 2.81, "HSE06": 2.65, "DD-PBE0": 2.72, "HISS": 3.08, "HSE06, relaxed": 2.65}}], "level_(+2/0)_from_the_conduction_edge_eV": {"r²SCAN": 0.26, "HSE06": 0.1, "DD-PBE0": -0.31, "HISS": -0.16, "HSE06, relaxed": 0.08}, "methods_agree_on_its_sign": false, "notes": ["The defect was undone at 71 minima of charge +2, and gains of up to 1.24 eV were added back at 82 of all 566.", "In the search's r²SCAN a refused minimum lay 0.20 eV (15% of the long-range barrier) under the lowest site, in a film that had relaxed for good, with the gain that was then known added back. It wasn't kept, as its own or a neighbouring minimum's test found a still lower film, though it may not have taken all that gain."], "run_times": ["rough r²SCAN relaxations of a search, in our DFT code, 85 runs (161 to 162 atoms): 50 to 605 s each on 8 vCPUs (AMD EPYC, Intel Xeon).", "relaxations with a learned potential, and not DFT, 2 runs (161 atoms): 68 to 79 s each on one shared H100.", "anneals by molecular dynamics, and relaxations with a learned potential, and not DFT, 2 runs (161 atoms): 245 to 278 s each on one shared H100.", "r²SCAN single points at the search's sites, with the search for lower states, in our DFT code, 7 runs (161 atoms): 9 to 133 s each on one H200.", "rough r²SCAN relaxations of a search, in our DFT code, 27 runs (161 atoms): 24 to 60 s each on one H200.", "r²SCAN relaxation and single point, in our DFT code, 10 runs (161 to 162 atoms): 13 to 19 s each on one H200.", "single points in HSE06, DD-PBE0, HISS, with the search for lower states, in our DFT code, 22 runs (161 to 162 atoms): 37 to 82 s each on one H200.", "HSE06 relaxation and single point, in our DFT code, 10 runs (161 to 162 atoms): 20 to 30 s each on one H200.", "single points in r²SCAN, HSE06, DD-PBE0, HISS, with the search for lower states, in our DFT code (162 atoms): 115 s on one H200.", "single points in HSE06, with the search for lower states, in our DFT code (162 atoms): 37 s on one H200.", "the whole cell's rough r²SCAN force constants, by finite differences, in our DFT code, 19 runs (161 atoms): 109 to 164 s each on one H200.", "r²SCAN saddle search and single point, in our DFT code, 12 runs (161 atoms): 13 to 26 s each on one H200.", "HSE06 saddle search and single point, in our DFT code, 12 runs (161 atoms): 26 to 71 s each on one H200.", "the molecule O₂ in each method, in our DFT code (2 atoms): 54 s on one H200."]}